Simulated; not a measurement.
{"formula": "Nb3Si", "space_group": "Pm-3n", "property": "optical response and colour of a metal", "method": {"name": "r²SCAN", "program": "dft", "known_error": "In our tests on 21 metals, its reflectance near 633 nm missed the measured one by 4 percentage points in the median, but by 19 to 28 in copper, TiN and AuAl₂, and in an earlier test by 38 in VN."}, "notes": ["The spectrum is that of independent particles, without local fields or spin–orbit coupling. The free electrons' damping isn't calculated, but taken as 0.1 eV. The transitions between bands are smeared by 0.1 eV, and their lifetimes, which would smooth peaks and dips, are left out.", "A reflectance is a flat surface's at normal incidence, and the colour is that of its mirror reflection in daylight. They and ε are means over polarisations. The film is free-standing and has that mean ε, and the sunlight is AM1.5G. The sphere is far smaller than the wavelength, and a value for a range is a mean over photon energy. The dip is the lowest clear local minimum from 390 to 750 nm, and its place is only rough.", "The lowest plasmon is taken as the first energy at which ε₁ rises through zero with an ε₂ under 2, or under 5 if that zero is sharp. The strongest peak of energy loss can lie far higher. Over 8 eV ε₁ often grazes zero, so the plasmon can be many eV wide, and another zero could have counted. Its energy hasn't been tested against measurement.", "The remaining notes are on the crystal's structure and ground state.", "A real form can lie above another if it is made at high pressure or temperature. DFT can also misrank two forms, as r²SCAN puts rutile above anatase, and hcp Co above bcc."], "caution": "The crystal's structure or ground state is in some doubt; see the notes after the results.", "structure": {"cell": {"a": 5.098}, "sites": [["Nb", "6c", 0.25, 0, 0.5], ["Si", "2a", 0, 0, 0]], "relaxed_in": "r²SCAN", "starting_structure": "a calculated one from the Materials Project"}, "values": {"unscreened_plasma_energy_of_free_electrons_eV": 4.0, "lowest_plasmon_eV": 19.97, "interband_onset_eV": null, "reflectance_percent": {"450 nm": 52, "550 nm": 58, "633 nm": 56, "650 nm": 56}, "permittivity_at_633_nm": {"ε1": 2.1, "ε2": 25}, "dip_in_reflectance": {"wavelength_nm": 430, "reflectance_percent": 52}, "interband_ε2": {"0.5 eV": 83, "0.75 eV": 56, "1 eV": 43, "1.25 eV": 51, "1.5 eV": 36, "2 eV": 25, "3 eV": 21, "5 eV": 12}, "colour_CIELAB": {"L*": 80, "a*": -2, "b*": 4, "C*": 5}, "sunlight_absorbed_by_an_opaque_piece_percent": 37, "daylight_through_a_10_nm_film_percent": 17, "absorption_of_a_small_sphere_in_water_um2_per_um3": {"400 to 700 nm": 11, "700 to 1350 nm": 3.8}, "mean_interband_ε2_from_800_to_2500_nm": 51}, "ground_state": {"method": "r²SCAN", "program": "dft", "energy_above_hull_meV_per_atom": 85, "magnetic_order": "none"}, "notes_on_the_results": {"notes": ["The mean ε₁ first rises through zero at 1.03 eV, but with an ε₂ of 45 that is too damped to count as a plasmon. The lowest zero that is sharp, or has little loss, is the plasmon at 19.97 eV.", "The mean ε₂ of the transitions between bands is already over 1 at 0.3 eV, the lowest energy that is looked at, so no onset is given. A clear window, in which it stays under 1 just above the plasmon, is looked for only where the plasmon lies under 5 eV.", "The absorption of a small sphere of it in water has no strong, clear peak between 0.5 and 5 eV, but rises to 44 μm² per μm³ by 5 eV. The sphere's plasmon needs ε₁ near −3.5 and a small ε₂.", "The remaining notes are on the crystal's structure and ground state.", "Another structure of this formula, a measured one (COD 2106741) in space group P4_2/n, lies 74 meV per atom below the crystal."]}, "run_times": {"this_property": ["r²SCAN single point with independent-particle optics (8 atoms, 500 k-points, 70 empty bands): 92 s on 4 vCPUs (AMD EPYC)."]}}